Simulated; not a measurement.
{"formula": "WO3", "space_group": "P-1", "property": "point defect", "of": {"defect": "Mo on W's site", "site": ["W", "2i", 0.257, 0.0267, 0.7815]}, "method": {"name": "r²SCAN supercell at one k-point, searched from several starting structures in PBEsol, relaxed in VASP, given its energies by single points in our DFT code, corrected for its size, and set against HSE06's band edges", "program": "VASP 6.6.1 for the supercells' structures, with our DFT code for their energies, our DFT code for the band edges and the permittivity, and pydefect 0.10.1 for the correction", "known_error": "This sort of defect wasn't checked systematically, but donors' levels deeper than 0.1 eV were 0.4 eV from measured ones on average, and anion vacancies' 0.6 eV; formation energies were 0.5 eV off for Schottky and Frenkel pairs, nearly all in halides, and a like calculation of neutral oxygen vacancies was 0.8 eV off. All those tests but the oxygen vacancies' had VASP's energies for the supercells, and not our DFT code's. The cells weren't relaxed again in our DFT code, which would usually change the energies only slightly."}, "notes": ["Where Mo has a partly filled d or f shell, its levels are less sure, since r²SCAN misplaces such a shell.", "The remaining notes are on the crystal's structure and ground state.", "The gap in r²SCAN is typically 20 to 30% too narrow, by our tests."], "caution": "Some of these results are doubtful; see the notes after them.", "values": {"host_band_gap_eV": 2.97, "stable_charges": null, "transition_levels": [{"charges": "+3/+2", "above_valence_band_eV": null, "below_conduction_band_eV": null}, {"charges": "+2/0", "above_valence_band_eV": null, "below_conduction_band_eV": null}], "formation_energy_with_fermi_level_at_valence_band_top_eV": {"+3": null, "+2": null, "0": 0.06, "-1": 3.27}, "formation_energy_with_fermi_level_in_mid_gap_eV": 0.06, "growth_for_these_energies": {"favours_the_defect": "most", "chemical_potentials_from_elements_at_0_K_eV": {"Mo": -4.98, "W": -5.95}, "in_equilibrium_with": ["solid MoO₃ from the Materials Project"]}, "unpaired_electrons": {"+3": null, "+2": 0, "0": 0}}, "structure": {"cell": {"a": 7.361, "b": 7.525, "c": 7.734, "alpha": 89.02, "beta": 89.31, "gamma": 89.33}, "sites": [["W", "2i", 0.2429, 0.022, 0.284], ["W", "2i", 0.2488, 0.5244, 0.2167], ["W", "2i", 0.2514, 0.5292, 0.7192], ["W", "2i", 0.257, 0.0267, 0.7815], ["O", "2i", -0.0001, 0.9667, 0.2828], ["O", "2i", 0.0019, 0.4663, 0.7805], ["O", "2i", 0.2178, 0.5351, 0.4947], ["O", "2i", 0.2154, 0.0342, 1.0052], ["O", "2i", 0.2169, 0.2586, 0.276], ["O", "2i", 0.214, 0.7588, 0.7693], ["O", "2i", 0.2855, 0.7589, 0.2246], ["O", "2i", 0.2835, 0.2585, 0.731], ["O", "2i", 0.2823, 0.488, 0.9947], ["O", "2i", 0.2843, 0.9871, 0.5054], ["O", "2i", 0.4979, 0.4655, 0.282], ["O", "2i", 0.4996, 0.0331, 0.2153]], "relaxed_in": "r²SCAN", "starting_structure": "a measured one from the Crystallography Open Database"}, "ground_state": {"method": "r²SCAN", "program": "our DFT code", "energy_above_hull_meV_per_atom": 0, "magnetic_order": "none"}, "notes_on_the_results": {"notes": ["Charges from +4 to −2 were calculated, in a supercell of 64 atoms whose images lie 10.5 Å apart. There, at one mean-value k-point, away from Γ, VASP relaxed 22 defect structures with PBEsol, and then, with r²SCAN, the best at each charge that the defect held. A relaxation stops, often at its first step in the second functional, once it is predicted to gain under 4 meV more in the first or 8 meV in the second, and that gain is counted. One that runs out of steps may have up to 50 meV left. The size correction (after Kumagai and Oba) uses a static permittivity of 11 to 79 by axis. Of three sites it is on the one that is lowest at a charge of 0, by 0.01 and 0.02 eV in PBEsol. Its other charges were started only there, and on another site its levels may differ. Of the four sites that W has, only three were calculated.", "Aligned by the mean electrostatic potential, HSE06's valence-band top lies 0.68 eV below r²SCAN's, and its conduction-band bottom 0.29 eV above r²SCAN's, whose gap is 2.00 eV with the supercell's settings. These values leave out spin–orbit coupling, which narrows the ground state's gap by 0.05 eV. Unless it is said below, a deep level stays put while those edges move, so its depth changes by that edge's shift.", "The formation energies and levels are from single points in our DFT code with r²SCAN, at the same k-point, on the structures that VASP relaxed: the perfect cell's and the defect's at charges of +4, +3, +2, +1, 0 and −1, and also as the trapped hole distorts it. The elements' energies are our DFT code's too, as the chemical potentials are. The structures, the spins, the orbitals that decide which states count and the relaxation that follows a capture are VASP's. So are r²SCAN's own gap and band edges above.", "No negative state was found to be stable in the gap (though the crossing (0/−1) lies only 0.24 eV inside the conduction band).", "At a charge of 0, it has 5 O at 1.73 to 2.08 Å, where W had 5 O at 1.76 to 2.05 Å. At a charge of +3, with one unpaired electron and 86% of the atoms' spin on two O, it has 5 O at 1.75 to 2.06 Å, where W had 5 O at 1.76 to 2.05 Å (of which 1 O is now 2.22 Å away), and lies 0.7 Å off the site, and one O atom has moved 1.4 Å off its site.", "A state at a charge of +4 isn't counted, since this method can't put a further, loosely held hole on the same footing as the trapped first one.", "The closed shell at a charge of +2 came out unstable beside a stable open one, from whose structure it wasn't started. So a lower form or spin of it may have been missed, and its energy and levels aren't settled.", "These numbers aren't settled, and are only for information. With the Fermi level at the valence-band top, the formation energy came out at −1.27 eV at a charge of +2.", "With the Fermi level at the valence-band top, the formation energy is −0.31 eV at a charge of +1. By these runs that charge is never stable.", "O₂ is taken as no richer than at 1000 K and 1 bar, and all else is at 0 K. With the Fermi level near enough to the valence-band top its energy may be below zero, and if so it would form until it had pushed the Fermi level back.", "At a charge of −1, where it isn't stable, the last carriers may be the band's own, which only so small a cell holds near the defect. An electron that might trap itself beside it wasn't sought. Only the nearest neighbours are listed, so longer bonds may be left out. In such a compound of W, HSE06's gap may be too wide as well as too narrow, and the levels' depths err with it. The edges' error also passes into the formation energies of charged states, and of those with a shallow or localised carrier.", "At one or more charges, the potentials at the distant atoms, on which the correction for the supercell's size is aligned, disagree among themselves. So that correction is unusually uncertain there, and the values that it's likeliest to spoil aren't given.", "With two or more holes, this defect may have a lower structure than the search found, since the atoms around it can then bond or move in more ways than were tried. So the values that this is likeliest to change aren't given, and the others are for the structures that were found."]}, "run_times": {"this_property": ["Our DFT code, r²SCAN single point, 9 runs: from 12 s (64 atoms, 1 k-point, charged cell) to 41 s (64 atoms, 1 k-point) on 4 vCPUs (Intel Xeon), summing to 3.8 min.", "Our DFT code, HSE06 single point (32 atoms, 3×3×3 k-mesh): 2.1 min on 32 vCPUs (AMD EPYC).", "Our DFT code, r²SCAN single point with band energies (32 atoms, 48 k-points, bands at 4 k-points): 31 s on 16 vCPUs (Intel Xeon).", "Our DFT code, r²SCAN single point with band energies (32 atoms, 48 k-points, bands at 12 k-points): 3.9 min on 4 vCPUs (Intel Xeon).", "Our DFT code, r²SCAN DFPT Γ-point phonons, permittivity and Born charges with their ground state (32 atoms, 36 k-points, further k-points of its own for the field's response): 4.0 min on 16 vCPUs (AMD EPYC).", "pydefect, finite-size charge corrections, 33 runs: 2 to 4 s each on 4 vCPUs, summing to 75 s.", "Its runs, timed or not, include those on the perfect crystal, and any on an element, but not those behind its hull of competing phases."]}}